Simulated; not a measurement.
{"material": "amorphous SiO₂/largely crystalline HfO₂ with an oxide layer of 75% In and 25% Ge", "family": "dipole layers between amorphous silica and largely crystalline hafnia", "design": {"dopant": "Ge", "codopant": "In", "share": 75}, "added_cations_1e14_per_cm2": {"Ge": 1.81, "In": 5.44}, "method": "Learned potentials made this structure. NEP89 quenched the two films, and PET-MAD relaxed them, and then, with every mass set to 25 u, melted the middle of the stack at 5000 K, held it at 3200 K for 4.5 ps, cooled it to 1400 K in 9 ps and then to 100 K, and relaxed it. r²SCAN at 500 eV (PAW, Γ point, dipole correction) then relaxed it for up to 12 steps, towards 0.12 eV/Å. Atoms tagged 0 stayed where the potentials put them, and those tagged 2 moved as one body. The undoped stacks' and crystalline oxides' values were calculated beforehand in the DFT code, with the same PAW files. A threshold shift is the vacuum step of a blank, which is the same stack with a layer of HfO₂, less this stack's.", "check_against_measurements": "This method missed its check: for six elements, differences between mean shifts were 0.32 V off, where 0.25 was allowed and predicting no change gives 0.44. That supports a large change's direction, and not its size. The other quantities are unchecked. No measured shift was compared for Ge. No measured shift was compared for In.", "limits": "There is no silicon channel, gate metal or fixed charge, and the layer was put at the interface by hand. The potentials have no explicit long-range electrostatics. PET-MAD's energies favour large dipoles more than r²SCAN's do, so it probably exaggerates differences between layers. The slab's free faces can set its gap. The melt's height is fixed by an assumed volume for each oxide, which the added thickness mostly repeats.", "note": "This is one small glass. Its step scatters from glass to glass by 0.6 to 1.2 V, depending on the layer, so only the mean of many is a prediction. A state's shares are as the DFT code divides it among the atoms, and another division would give other shares.", "zero_of_the_shifts": "The blank only adds HfO₂ to HfO₂, which should shift nothing, yet its vacuum step lies 0.26 ± 0.05 V from that of the stack with no layer, for an unknown cause. So the zero of these shifts is unsure by about that much, and those from the blank were mostly more negative than the measured ones. This layer's mean shift is negative from the blank and positive from the stack with no layer, so the calculation doesn't show which way it moves a threshold.", "threshold_shift_of_all_cells_V": {"mean": -0.143, "standard_error": 0.076, "cells": 127, "mean_from_the_stack_with_no_layer": 0.118}, "r2SCAN": {"vacuum_step_hafnia_less_silica_eV": -1.352, "slab_gap_eV": 2.625, "highest_filled_state_shares": {"O": 0.95, "Si": 0.0, "Hf": 0.05, "In": 0.0, "Ge": 0.0}, "lowest_empty_state_shares": {"O": 0.54, "Si": 0.02, "Hf": 0.03, "In": 0.39, "Ge": 0.02}, "threshold_shift_V": 0.604, "largest_force_left_eV_per_angstrom": 0.065, "dopants": {"Ge": {"effective_coordination_number": 3.99, "oxygen_bond_angstrom": 1.75, "share_of_its_oxygens_on_Si": 0.38, "share_of_its_oxygens_on_Hf": 0.38}, "In": {"effective_coordination_number": 4.61, "oxygen_bond_angstrom": 2.132, "share_of_its_oxygens_on_Si": 0.29, "share_of_its_oxygens_on_Hf": 0.71}}, "Si_O_Si_bridges": 42, "oxygens_on_one_Si": 12, "O_O_bonds": 0}, "structure_from_the_learned_potentials": {"cell_angstrom": [10.5, 10.5, 29.0], "elements": "O Si Si O Si Si O O O O O O O O Si Si O Si O O Si O Si O O O O O O O O O Si Si Si Si O Si O O O O O O O O O Si Si Si O O Si O Si Si Si O O Si O Si O O O O O O O O Si O O O O Hf O Hf Hf O O Hf O O Hf O O O O O O O O O Hf O O O O Hf Hf O Hf Hf Hf O O Hf O Hf O O Hf Hf Hf O Hf O Hf Hf O Hf O O O O O O O O O O O O Hf O O Hf O O Hf Hf O O In O O O O O In O O O O In In Ge O O O O In Ge In", "tags": "001111010100100111101010100001111000001110011111100001000101111000001001212112212111211222221112121212211222212222211212111111122121111222211212111111111111111111111", "positions_angstrom": [[3.792, 8.636, 7.793], [7.759, 6.128, 6.06], [8.556, 0.979, 8.81], [5.062, 9.761, 12.325], [10.327, 8.818, 8.943], [2.119, 9.075, 11.055], [2.529, 9.743, 5.864], [4.122, 5.402, 10.021], [0.84, 8.974, 7.667], [9.646, 7.372, 9.062], [9.82, 1.981, 8.195], [0.315, 0.647, 6.175], [0.676, 9.006, 10.309], [5.934, 2.507, 5.769], [5.158, 8.145, 8.534], [5.369, 0.837, 12.583], [6.687, 4.865, 11.879], [3.157, 1.081, 9.255], [2.618, 2.88, 12.655], [5.305, 6.587, 8.152], [0.271, 3.03, 15.314], [7.894, 6.068, 7.671], [3.216, 5.924, 11.285], [7.062, 10.428, 5.724], [5.27, 1.52, 11.095], [6.581, 5.103, 5.612], [7.075, 1.338, 7.922], [5.059, 8.904, 5.486], [7.426, 7.683, 5.651], [6.016, 7.38, 12.288], [1.758, 9.586, 12.599], [7.574, 1.075, 10.098], [7.559, 4.108, 10.792], [0.003, 4.905, 6.199], [1.467, 10.311, 6.948], [2.9, 5.617, 5.993], [6.392, 8.9, 7.791], [5.436, 4.038, 6.077], [1.936, 4.888, 11.142], [5.337, 8.539, 10.061], [6.565, 3.328, 9.736], [0.161, 3.307, 6.045], [8.515, 2.015, 5.873], [3.922, 5.609, 12.734], [8.052, 5.933, 14.241], [8.464, 3.097, 11.689], [2.723, 2.466, 10.017], [9.76, 2.421, 12.299], [6.035, 1.772, 9.627], [7.073, 1.446, 6.303], [10.377, 5.223, 7.798], [4.625, 1.343, 8.501], [3.629, 8.592, 6.157], [8.622, 5.026, 9.921], [6.535, 8.962, 6.152], [9.963, 1.967, 6.575], [4.356, 5.309, 8.416], [1.908, 2.782, 15.151], [9.2, 5.596, 5.478], [1.959, 3.253, 11.214], [2.97, 10.271, 10.295], [6.012, 8.734, 11.515], [9.198, 10.0, 8.772], [1.372, 5.433, 5.525], [4.016, 4.548, 5.406], [2.956, 5.472, 7.618], [5.168, 4.098, 7.692], [2.117, 0.875, 8.022], [9.6, 0.779, 12.358], [3.246, 7.139, 5.585], [9.157, 5.873, 8.65], [4.38, 1.304, 13.753], [4.274, 7.392, 23.594], [7.095, 5.416, 16.781], [0.777, 10.207, 23.549], [6.105, 9.766, 19.13], [4.807, 0.92, 19.28], [0.776, 3.587, 22.059], [4.277, 8.838, 22.072], [9.632, 10.389, 18.097], [6.028, 5.002, 21.578], [2.763, 4.719, 19.249], [0.758, 8.589, 17.339], [2.456, 2.982, 18.284], [4.276, 3.586, 22.062], [5.968, 8.192, 17.817], [10.31, 1.692, 16.174], [6.028, 10.252, 21.588], [0.775, 4.952, 23.534], [7.774, 10.206, 23.549], [7.778, 4.953, 23.534], [2.526, 5.001, 21.578], [9.367, 2.615, 18.551], [3.274, 5.68, 15.742], [2.812, 1.567, 19.566], [7.774, 2.148, 23.59], [6.88, 0.934, 13.226], [7.774, 7.393, 23.593], [1.432, 10.251, 15.12], [6.025, 6.248, 23.164], [8.971, 5.993, 15.913], [4.274, 2.146, 23.592], [0.776, 8.84, 22.075], [0.899, 0.085, 17.032], [6.188, 5.899, 13.484], [2.527, 2.472, 21.777], [9.526, 7.726, 21.783], [7.776, 8.84, 22.073], [9.525, 10.252, 21.593], [9.533, 8.19, 18.628], [6.025, 7.725, 21.781], [2.525, 10.253, 21.59], [9.525, 6.247, 23.164], [9.524, 1.005, 23.174], [2.526, 6.248, 23.164], [0.642, 8.668, 19.906], [9.478, 4.447, 19.419], [0.776, 2.149, 23.589], [9.491, 0.96, 19.811], [6.025, 1.001, 23.171], [5.421, 4.316, 14.801], [2.507, 8.435, 18.961], [3.361, 7.981, 17.158], [4.192, 3.31, 20.046], [4.406, 5.447, 18.386], [7.38, 1.051, 19.537], [7.641, 3.787, 20.006], [9.525, 2.473, 21.779], [4.28, 10.204, 23.546], [9.486, 6.152, 18.421], [4.277, 4.952, 23.535], [4.268, 8.828, 19.885], [8.712, 7.881, 16.709], [0.804, 4.057, 20.011], [4.914, 6.702, 16.945], [9.527, 5.001, 21.577], [6.024, 2.473, 21.778], [7.774, 3.588, 22.06], [2.526, 7.727, 21.782], [1.872, 6.436, 18.639], [6.038, 2.591, 19.409], [2.526, 1.003, 23.172], [7.947, 8.883, 19.787], [0.776, 7.393, 23.593], [3.306, 4.205, 14.281], [0.873, 1.266, 19.999], [0.25, 7.021, 14.984], [8.722, 9.404, 14.137], [6.917, 10.486, 17.122], [7.895, 2.957, 15.537], [7.019, 8.809, 15.94], [6.043, 2.899, 17.477], [10.388, 4.455, 16.009], [2.446, 10.48, 18.257], [10.193, 2.922, 13.778], [1.709, 6.765, 16.457], [0.272, 8.857, 14.05], [6.549, 3.876, 16.103], [0.454, 2.67, 11.237], [7.561, 9.291, 11.501], [5.81, 7.341, 15.132], [2.752, 7.528, 11.118], [8.257, 1.561, 16.996], [8.164, 10.362, 12.747], [2.38, 1.032, 13.751]]}, "structure_after_r2SCAN": {"cell_angstrom": [10.5, 10.5, 29.0], "elements": "O Si Si O Si Si O O O O O O O O Si Si O Si O O Si O Si O O O O O O O O O Si Si Si Si O Si O O O O O O O O O Si Si Si O O Si O Si Si Si O O Si O Si O O O O O O O O Si O O O O Hf O Hf Hf O O Hf O O Hf O O O O O O O O O Hf O O O O Hf Hf O Hf Hf Hf O O Hf O Hf O O Hf Hf Hf O Hf O Hf Hf O Hf O O O O O O O O O O O O Hf O O Hf O O Hf Hf O O In O O O O O In O O O O In In Ge O O O O In Ge In", "tags": "001111010100100111101010100001111000001110011111100001000101111000001001212112212111211222221112121212211222212222211212111111122121111222211212111111111111111111111", "positions_angstrom": [[3.792, 8.636, 7.793], [7.759, 6.128, 6.06], [8.566, 0.969, 8.799], [5.081, 9.801, 12.37], [10.31, 8.816, 8.919], [2.104, 9.084, 10.985], [2.529, 9.743, 5.864], [4.101, 5.379, 9.997], [0.84, 8.974, 7.667], [9.636, 7.371, 9.062], [9.82, 1.981, 8.195], [0.315, 0.647, 6.175], [0.643, 9.043, 10.28], [5.934, 2.507, 5.769], [5.158, 8.145, 8.534], [5.384, 0.898, 12.539], [6.555, 4.844, 11.628], [3.158, 1.102, 9.231], [2.5, 2.78, 12.451], [5.305, 6.587, 8.152], [0.306, 2.944, 15.1], [7.894, 6.068, 7.671], [3.146, 5.926, 11.202], [7.062, 10.428, 5.724], [5.288, 1.523, 11.032], [6.581, 5.103, 5.612], [7.075, 1.338, 7.922], [5.059, 8.904, 5.486], [7.426, 7.683, 5.651], [5.896, 7.345, 12.021], [1.758, 9.557, 12.526], [7.588, 1.042, 10.086], [7.542, 4.08, 10.673], [0.003, 4.905, 6.199], [1.467, 10.311, 6.948], [2.9, 5.617, 5.993], [6.392, 8.9, 7.791], [5.436, 4.038, 6.077], [1.858, 4.906, 11.036], [5.252, 8.721, 10.006], [6.614, 3.279, 9.593], [0.161, 3.307, 6.045], [8.515, 2.015, 5.873], [3.846, 5.576, 12.631], [7.97, 5.854, 13.935], [8.39, 3.098, 11.644], [2.715, 2.536, 9.871], [9.75, 2.448, 12.128], [6.047, 1.742, 9.556], [7.073, 1.446, 6.303], [10.377, 5.223, 7.798], [4.625, 1.343, 8.501], [3.629, 8.592, 6.157], [8.656, 5.001, 9.898], [6.535, 8.962, 6.152], [9.963, 1.967, 6.575], [4.356, 5.309, 8.416], [1.918, 2.64, 14.959], [9.2, 5.596, 5.478], [1.874, 3.27, 11.041], [2.95, 10.32, 10.284], [5.956, 8.785, 11.452], [9.178, 9.984, 8.712], [1.372, 5.433, 5.525], [4.016, 4.548, 5.406], [2.956, 5.472, 7.618], [5.168, 4.098, 7.692], [2.117, 0.875, 8.022], [9.608, 0.806, 12.21], [3.246, 7.139, 5.585], [9.157, 5.873, 8.65], [4.361, 1.452, 13.645], [4.223, 7.205, 23.1], [6.996, 5.333, 16.46], [0.726, 10.019, 23.055], [6.046, 9.608, 18.691], [4.779, 0.768, 18.807], [0.725, 3.399, 21.565], [4.226, 8.651, 21.578], [9.424, 10.17, 17.628], [5.977, 4.814, 21.083], [2.712, 4.514, 18.765], [0.716, 8.47, 16.97], [2.475, 2.762, 17.788], [4.224, 3.398, 21.567], [5.935, 8.048, 17.41], [10.265, 1.582, 15.851], [5.977, 10.064, 21.093], [0.724, 4.765, 23.04], [7.723, 10.018, 23.054], [7.727, 4.766, 23.04], [2.475, 4.813, 21.084], [9.235, 2.432, 18.1], [3.266, 5.425, 15.506], [2.817, 1.35, 19.075], [7.722, 1.961, 23.096], [6.9, 0.979, 13.17], [7.722, 7.206, 23.098], [1.427, 10.2, 14.99], [5.974, 6.061, 22.67], [8.943, 5.846, 15.571], [4.223, 1.959, 23.098], [0.725, 8.653, 21.58], [0.842, 0.028, 16.904], [6.075, 5.861, 13.225], [2.476, 2.284, 21.282], [9.475, 7.538, 21.288], [7.725, 8.652, 21.578], [9.474, 10.065, 21.098], [9.483, 8.022, 18.194], [5.974, 7.538, 21.287], [2.474, 10.065, 21.095], [9.474, 6.06, 22.67], [9.473, 0.817, 22.679], [2.474, 6.06, 22.67], [0.594, 8.505, 19.463], [9.435, 4.258, 18.927], [0.725, 1.961, 23.094], [9.345, 0.766, 19.32], [5.974, 0.814, 22.676], [5.433, 4.187, 14.449], [2.486, 8.242, 18.532], [3.31, 7.749, 16.768], [4.142, 3.116, 19.57], [4.386, 5.324, 18.105], [7.309, 0.891, 19.094], [7.587, 3.635, 19.524], [9.474, 2.286, 21.284], [4.229, 10.017, 23.052], [9.42, 5.98, 17.963], [4.226, 4.764, 23.04], [4.25, 8.644, 19.443], [8.662, 7.728, 16.292], [0.746, 3.76, 19.519], [4.9, 6.517, 16.607], [9.476, 4.813, 21.082], [5.973, 2.285, 21.283], [7.723, 3.4, 21.565], [2.475, 7.539, 21.288], [1.768, 6.214, 18.235], [5.99, 2.451, 18.941], [2.475, 0.816, 22.677], [7.892, 8.73, 19.354], [0.725, 7.205, 23.099], [3.348, 3.965, 14.042], [0.79, 0.929, 18.991], [0.202, 6.868, 14.638], [8.709, 9.44, 14.001], [6.801, 10.376, 16.67], [8.005, 3.012, 15.213], [6.988, 8.685, 15.53], [6.018, 2.715, 17.005], [10.472, 4.379, 15.823], [2.594, 10.211, 17.823], [10.254, 2.986, 13.556], [1.647, 6.521, 16.093], [0.259, 8.812, 13.989], [6.557, 3.786, 15.733], [0.357, 2.718, 10.982], [7.52, 9.283, 11.449], [5.702, 7.255, 14.789], [2.725, 7.534, 11.008], [8.185, 1.389, 16.481], [8.165, 10.413, 12.612], [2.375, 0.926, 13.6]]}, "run_times": ["melt and quench of 2 cells with the learned potential PET-MAD, 64 runs (165 atoms): 2,403 to 6,592 s each on 4 vCPUs (AMD EPYC, Intel Xeon).", "r²SCAN relaxation, 128 runs (165 atoms): 144 to 1,420 s each on 16 vCPUs (AMD EPYC, Intel Xeon).", "HSE06 single point, 4 runs (165 atoms): 436 to 690 s each on 16 vCPUs (AMD EPYC, Intel Xeon)."]}